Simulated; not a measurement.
{"formula": "C12H20N2O", "space_group": "P2_1", "property": "electric field gradients and quadrupole couplings", "method": {"name": "r²SCAN+rVV10", "program": "dft", "known_error": "In our tests on 74 crystals, 83 quadrupole couplings of various elements lay typically 10% from the measured ones, and within 25% four times in five, though small ones can be far off."}, "notes": ["The gradients are for atoms at rest. Vzz is the tensor's principal value of largest size. A coupling is the size of eQVzz/h, for the isotope's tabulated quadrupole moment Q (Stone, IAEA, INDC(NDS)-0833, 2021). A site's number counts its element's sites in the structure's order.", "Our tests had no ²H, and no ¹⁴N in a molecule. Where water or a CH₃, NH₃ or NH₄ group turns, a measured coupling is an average, and can be far smaller.", "The remaining notes are on the crystal's structure and ground state.", "In a crystal of molecules, the gap in r²SCAN+rVV10 was typically 35 to 45% narrower than by G₀W₀ in our tests."], "caution": "Some of these results are doubtful; see the notes after them.", "values": {"sites": {"C1": {"Vzz_1e21_V_per_m2": 1.74, "asymmetry": 0.34}, "C2": {"Vzz_1e21_V_per_m2": 3.2, "asymmetry": 0.11}, "C3": {"Vzz_1e21_V_per_m2": 1.69, "asymmetry": 0.51}, "C4": {"Vzz_1e21_V_per_m2": 3.04, "asymmetry": 0.2}, "C5": {"Vzz_1e21_V_per_m2": -2.73, "asymmetry": 0.89}, "C6": {"Vzz_1e21_V_per_m2": 2.02, "asymmetry": 0.22}, "C7": {"Vzz_1e21_V_per_m2": 2.39, "asymmetry": 0.26}, "C8": {"Vzz_1e21_V_per_m2": 0.6, "asymmetry": 0.94}, "C9": {"Vzz_1e21_V_per_m2": 3.36, "asymmetry": 0.13}, "C10": {"Vzz_1e21_V_per_m2": 2.18, "asymmetry": 0.36}, "C11": {"Vzz_1e21_V_per_m2": 0.31, "asymmetry": 0.35}, "C12": {"Vzz_1e21_V_per_m2": 2.27, "asymmetry": 0.34}, "H1": {"Vzz_1e21_V_per_m2": 2.92, "asymmetry": 0.1, "isotope": "2H", "quadrupole_coupling_size_MHz": 0.202, "highest_NQR_line_MHz": 0.156}, "H2": {"Vzz_1e21_V_per_m2": 2.85, "asymmetry": 0.06, "isotope": "2H", "quadrupole_coupling_size_MHz": 0.197, "highest_NQR_line_MHz": 0.151}, "H3": {"Vzz_1e21_V_per_m2": 2.84, "asymmetry": 0.09, "isotope": "2H", "quadrupole_coupling_size_MHz": 0.196, "highest_NQR_line_MHz": 0.151}, "H4": {"Vzz_1e21_V_per_m2": 2.88, "asymmetry": 0.05, "isotope": "2H", "quadrupole_coupling_size_MHz": 0.199, "highest_NQR_line_MHz": 0.152}, "H5": {"Vzz_1e21_V_per_m2": 2.63, "asymmetry": 0.06, "isotope": "2H", "quadrupole_coupling_size_MHz": 0.182, "highest_NQR_line_MHz": 0.139}, "H6": {"Vzz_1e21_V_per_m2": 2.97, "asymmetry": 0.08, "isotope": "2H", "quadrupole_coupling_size_MHz": 0.205, "highest_NQR_line_MHz": 0.158}, "H7": {"Vzz_1e21_V_per_m2": 2.74, "asymmetry": 0.03, "isotope": "2H", "quadrupole_coupling_size_MHz": 0.189, "highest_NQR_line_MHz": 0.144}, "H8": {"Vzz_1e21_V_per_m2": 3.25, "asymmetry": 0.23, "isotope": "2H", "quadrupole_coupling_size_MHz": 0.225, "highest_NQR_line_MHz": 0.181}, "H9": {"Vzz_1e21_V_per_m2": 2.71, "asymmetry": 0.07, "isotope": "2H", "quadrupole_coupling_size_MHz": 0.187, "highest_NQR_line_MHz": 0.144}, "H10": {"Vzz_1e21_V_per_m2": 2.65, "asymmetry": 0.06, "isotope": "2H", "quadrupole_coupling_size_MHz": 0.183, "highest_NQR_line_MHz": 0.14}, "H11": {"Vzz_1e21_V_per_m2": 2.75, "asymmetry": 0.02, "isotope": "2H", "quadrupole_coupling_size_MHz": 0.19, "highest_NQR_line_MHz": 0.144}, "H12": {"Vzz_1e21_V_per_m2": 2.6, "asymmetry": 0.05, "isotope": "2H", "quadrupole_coupling_size_MHz": 0.179, "highest_NQR_line_MHz": 0.137}, "H13": {"Vzz_1e21_V_per_m2": 2.84, "asymmetry": 0.03, "isotope": "2H", "quadrupole_coupling_size_MHz": 0.197, "highest_NQR_line_MHz": 0.149}, "H14": {"Vzz_1e21_V_per_m2": 2.67, "asymmetry": 0.02, "isotope": "2H", "quadrupole_coupling_size_MHz": 0.185, "highest_NQR_line_MHz": 0.14}, "H15": {"Vzz_1e21_V_per_m2": 2.81, "asymmetry": 0.02, "isotope": "2H", "quadrupole_coupling_size_MHz": 0.194, "highest_NQR_line_MHz": 0.147}, "H16": {"Vzz_1e21_V_per_m2": 3.51, "asymmetry": 0.12, "isotope": "2H", "quadrupole_coupling_size_MHz": 0.243, "highest_NQR_line_MHz": 0.189}, "H17": {"Vzz_1e21_V_per_m2": 2.61, "asymmetry": 0.06, "isotope": "2H", "quadrupole_coupling_size_MHz": 0.181, "highest_NQR_line_MHz": 0.138}, "H18": {"Vzz_1e21_V_per_m2": 2.65, "asymmetry": 0.04, "isotope": "2H", "quadrupole_coupling_size_MHz": 0.183, "highest_NQR_line_MHz": 0.139}, "H19": {"Vzz_1e21_V_per_m2": 2.84, "asymmetry": 0.02, "isotope": "2H", "quadrupole_coupling_size_MHz": 0.196, "highest_NQR_line_MHz": 0.148}, "H20": {"Vzz_1e21_V_per_m2": 2.61, "asymmetry": 0.2, "isotope": "2H", "quadrupole_coupling_size_MHz": 0.181, "highest_NQR_line_MHz": 0.144}, "O": {"Vzz_1e21_V_per_m2": 15.5, "asymmetry": 0.99, "isotope": "17O", "quadrupole_coupling_size_MHz": 9.61, "highest_NQR_line_MHz": 2.55}, "N1": {"Vzz_1e21_V_per_m2": -9.75, "asymmetry": 0.26, "Vzz_axis": "at 81° to the line to its nearest atom, an H", "isotope": "14N", "quadrupole_coupling_size_MHz": 4.82, "highest_NQR_line_MHz": 3.93}, "N2": {"Vzz_1e21_V_per_m2": -9.3, "asymmetry": 0.16, "Vzz_axis": "at 67° to the line to its nearest atom, an H", "isotope": "14N", "quadrupole_coupling_size_MHz": 4.6, "highest_NQR_line_MHz": 3.64}}}, "structure": {"cell": {"a": 8.385, "b": 6.308, "c": 10.903, "beta": 104.92}, "sites": [["C", "2a", 0.0069, 0, 0.3314], ["C", "2a", 0.0392, 0.2202, 0.8726], ["C", "2a", 0.0638, 0.6643, 0.244], ["C", "2a", 0.0936, 0.5546, 0.7868], ["C", "2a", 0.0906, 0.8045, 0.3482], ["C", "2a", 0.1178, 0.4168, 0.8895], ["C", "2a", 0.2411, 0.8795, 0.5713], ["C", "2a", 0.3434, 0.1622, 0.1971], ["C", "2a", 0.361, 0.0609, 0.5659], ["C", "2a", 0.4004, 0.1735, 0.6934], ["C", "2a", 0.3926, 0.8616, 0.0611], ["C", "2a", 0.4568, 0.9791, 0.1867], ["H", "2a", 0.0232, 0.1105, 0.4096], ["H", "2a", 0.0572, 0.1099, 0.9514], ["H", "2a", 0.125, 0.5109, 0.2566], ["H", "2a", 0.1521, 0.7094, 0.7992], ["H", "2a", 0.1296, 0.9452, 0.592], ["H", "2a", 0.1959, 0.4622, 0.9809], ["H", "2a", 0.217, 0.1061, 0.1856], ["H", "2a", 0.2821, 0.6338, 0.4556], ["H", "2a", 0.3006, 0.7777, 0.6511], ["H", "2a", 0.2875, 0.2468, 0.7061], ["H", "2a", 0.2726, 0.7904, 0.0582], ["H", "2a", 0.3042, 0.1735, 0.4904], ["H", "2a", 0.3422, 0.2779, 0.1223], ["H", "2a", 0.3844, 0.2417, 0.2887], ["H", "2a", 0.3745, 0.9708, -0.0192], ["H", "2a", 0.3646, 0.7686, 0.2911], ["H", "2a", 0.4397, 0.0537, 0.7685], ["H", "2a", 0.4196, 0.5405, 0.8089], ["H", "2a", 0.4767, 0.737, 0.0475], ["H", "2a", 0.4919, 0.9416, 0.453], ["O", "2a", 0.4897, 0.4827, 0.4557], ["N", "2a", 0.196, 0.7443, 0.4611], ["N", "2a", 0.4756, 0.8398, 0.2983]], "relaxed_in": "r²SCAN+rVV10", "starting_structure": "a measured one from the Crystallography Open Database"}, "ground_state": {"method": "r²SCAN+rVV10", "program": "dft", "energy_above_hull_meV_per_atom": 117, "magnetic_order": "none"}, "notes_on_the_results": {"notes": ["By Löwdin's projections, N1's p orbital along the axis of Vzz holds 1.69 electrons, and the two across it 1.21 each on average; N2's p orbital along the axis of Vzz holds 1.67 electrons, and the two across it 1.19 each on average. These counts move charge from anions to cations, so they compare only between sites with like neighbours, and to about 0.03 electron. In our tests such counts followed large changes of a gradient, but not always those of about 10%.", "Where the asymmetry is near 1, Vzz's sign and axis say little.", "The remaining notes are on the crystal's structure and ground state.", "Its volume ends 9% smaller than in the measured structure from which it began. The calculation leaves out thermal and zero-point expansion."]}, "run_times": {"this_property": ["r²SCAN+rVV10 single point with electric field gradients (70 atoms, 72 k-points): 31 s on 16 vCPUs (Intel Xeon).", "r²SCAN+rVV10 single point (70 atoms, 72 k-points): 31 s on 16 vCPUs (AMD EPYC).", "Together these used 17 vCPU-minutes."]}}